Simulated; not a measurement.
{"step": "AlH(Me-amd)* → AlH* + Me-amd*", "abbreviations": {"Me-amd": "N,N'-dimethylacetamidinate, C4H9N2"}, "face": "Al₃Sc(111)", "about": "Part of a network of reactions for the thermal atomic layer deposition of Al3Sc on itself. The slab was cut from the crystal at rev-vdW-DF2's lattice (a = 4.094 Å), and is 7.3 Å thick, with its lowest 50% of atoms held and Al and Sc outermost. In rev-vdW-DF2 it had the lowest surface energy of 9 endings of 5 low-index faces that aren't polar, each in its smallest cell, at chemical potentials midway between those of the film's equilibria with its two neighbouring solids. In rev-vdW-DF2's tests of this slab with Cl, CO and an adatom, a finer k-mesh than the energies' moved an energy of adsorption by up to 0.03 eV (2.3%), a wider cell (where the site was the same) by 0.04 eV (2.8%), and more held layers by 0.11 eV (7.6%), where the percentages are of those energies' mean size.", "method": "Plane-wave PAW DFT in our DFT code. rev-vdW-DF2 made the structures and vibrations, from starts that learned potentials proposed, and r²SCAN+rVV10, optB88-vdW and RPBE are single points on those structures. optB88-vdW is close kin to rev-vdW-DF2, so their agreement shows little, and RPBE has no dispersion, so it binds large fragments too weakly. A star marks what is adsorbed. Each fragment is alone in its cell on a clean face, where a film that grows is crowded and rough. Energies are electronic, with no zero-point energy unless they say so. The slab is Al48Sc16, with its lowest 32 atoms held, in a cell of 1.16 nm² by 25 Å, with a dipole correction. Its k-mesh is 2×2 shifted for structures and 3×3 shifted for energies, which are extrapolated from a Gaussian smearing of 0.2 eV. Each energy had a search for lower electronic states. rev-vdW-DF2's also tested for a magnet, and the other methods have spin only where it found one. Wavenumbers are with the slab held still, so by the reduced mass the stretch of a bond to one of its atoms is too low, by up to about half where that atom is much the lighter. Reactants and products are each at their lowest found, and apart, from runs that aren't among those timed here. Atoms count as bonded within 1.22 times the sum of their covalent radii plus 0.1 Å, and hollows of different stacking aren't told apart.", "search": "The learned potential PET-MAD began 32 scans, and refined the lowest. Another learned potential climbed from 32 copies of the lowest tops. DFT tried 2 of the lowest paths, and a lower one may exist. Moves between sites and conformers are taken to be faster than the step. One calculator jumped between all these structures, which is the likely cause of any warning on its trajectory's energy.", "known_errors": ["Against 15 barriers of small molecules on Ru, Rh, Ir and NiAl, derived from measurements (three are those of functionals that match molecular beams, one of them RPBE), the mean absolute error was 0.41 eV (46% of the mean size) in rev-vdW-DF2, 0.50 (55%) in r²SCAN+rVV10, 0.35 (39%) in optB88-vdW and 0.16 (18%) in RPBE. On average rev-vdW-DF2 put the 7 from the gas 0.56 eV (77%) too low, the 5 splittings on the surface 0.29 eV (31%) too low and the 3 recombinations 0.28 eV (22%) too high. In rev-vdW-DF2, 29 differences between them of over 0.2 eV (0.87 on average) were 58% off, and 86% had the right sign. So rev-vdW-DF2 missed our pass mark (0.2 eV and 25%, with differences under 50% off and 85% right in sign). RPBE met it. Trends between faces are barely tested. No measured case had a halogen, a precursor or a large ligand, or was on Mo or a silicide.", "In all 26 whole reactions that were checked against tabulated enthalpies (of metal halides, carbonyls and RuO₄), all four methods put the way from the gaseous precursor to the film too far uphill, by a mean 1.6 to 1.9 eV a molecule (47% to 57% of the mean size). Their spread doesn't show this error, and how it's shared among the steps is unknown.", "A random 162 steps were searched again on PET-MAD alone, about three times as hard and from another seed. In rev-vdW-DF2 its top was over 0.1 eV lower (about 14% of a typical barrier) in 24, and that much higher in 11. Only 10 of the lower ones were converged saddles that lead to the products, and those were at most 0.5 eV lower.", "As a test of the program alone, VASP made r²SCAN+rVV10 single points on the same structures for 1099 steps of smaller fragments without spin. Its barriers differed from our DFT code's by a mean 0.004 eV (0.6% of their mean size), and by at most 0.03."], "outcome": "The top is a saddle that was converged on DFT's forces, with a negative curvature along its mode. DFT relaxations from its two sides gave the structures before and after it. Those could stop at 0.05 eV/Å, so either may be a shelf and no true minimum. It's the highest point of a path of several stages, not all of which DFT followed. The reactants are still whole on both sides of this saddle, so it only changes how they're bound. A further search went on from there towards the products, and its top lies 0.05 eV lower in rev-vdW-DF2.", "top_above_the_reactants_eV": {"rev-vdW-DF2": 0.57, "r²SCAN+rVV10": 0.66, "optB88-vdW": 0.57, "RPBE": 1.01, "range": "0.44 eV, 63% of their mean size (0.09 eV without RPBE)"}, "reaction_energy_eV": {"rev-vdW-DF2": 0.22, "r²SCAN+rVV10": 0.17, "optB88-vdW": 0.2, "RPBE": 1.0, "range": "0.83 eV, 209% of their mean size (0.05 eV without RPBE)", "signs": "agree"}, "rates": {"about": "By transition-state theory, at kT/h over the highest in free energy of the top and the two sides, with no tunnelling, diffusion or count of equivalent paths. Where two fragments meet, a constant is per site, and is to be multiplied by both coverages. The adsorbate's atoms vibrate harmonically on a rigid slab, with imaginary modes and those under 50 cm⁻¹ raised to that, which understates the entropy of what is loosely bound.", "°C": [200, 300, 400], "forward": {"rev-vdW-DF2_zero_point_change_to_the_top_eV": -0.02, "rev-vdW-DF2_prefactor_over_the_top_at_300_°C_per_s": "1.5e+11", "log10_rate_constant_per_s": {"rev-vdW-DF2": [5.3, 6.3, 7.0], "r²SCAN+rVV10": [4.4, 5.5, 6.4], "optB88-vdW": [5.3, 6.3, 7.1], "RPBE": [0.6, 2.4, 3.7], "range": [4.7, 3.9, 3.4], "range_without_RPBE": [0.9, 0.8, 0.7]}}, "backward": {"rev-vdW-DF2_zero_point_change_to_the_top_eV": 0.06, "rev-vdW-DF2_prefactor_over_the_top_at_300_°C_per_s": "1.9e+13", "log10_rate_constant_per_s": {"rev-vdW-DF2": [8.9, 9.7, 10.2], "r²SCAN+rVV10": [7.5, 8.5, 9.2], "optB88-vdW": [8.7, 9.5, 10.1], "RPBE": [12.6, 12.7, 12.8], "range": [5.1, 4.2, 3.6], "range_without_RPBE": [1.4, 1.2, 1.0]}}}, "in_rev-vdW-DF2": {"apart": {"AlH(Me-amd)*": "Al to 2 Al and 1 Sc; H to 1 Sc", "AlH*": "Al to 3 Al", "Me-amd*": "N to 1 Al and 1 Sc (×2); C to 1 Al and 1 Sc"}, "along_the_path": {"before": {"eV_against_the_top_on_the_structures_mesh": -0.33, "parting_Al1–N6_Å": 1.99, "bonded": "Al to 2 Al and 1 Sc; N to 1 Sc"}, "top": {"eV_against_the_top_on_the_structures_mesh": 0.0, "parting_Al1–N6_Å": 2.0, "bonded": "Al to 2 Al and 1 Sc; N to 1 Sc; N to 1 Al"}, "after": {"eV_against_the_top_on_the_structures_mesh": -0.17, "parting_Al1–N6_Å": 2.04, "bonded": "Al to 2 Al and 1 Sc; N to 1 Sc; N to 1 Al"}}, "at_the_top": {"bonds_to_the_slab_Å": {"Al1–Al(s)": [2.56, 3.11], "Al1–Sc(s)": [2.86], "N6–Sc(s)": [2.5], "N12–Al(s)": [2.13]}, "own_bonds_Å": {"Al1–N6": 2.0, "C2–N6": 1.47, "Al1–C7": 2.52, "N6–C7": 1.35, "C7–C8": 1.5, "Al1–N12": 2.42, "C7–N12": 1.34, "N12–C13": 1.47, "Al1–H17": 1.6}, "bader_charge_e": -0.65, "bader_charges_e": {"Al1": 1.05, "C2": 0.31, "N6": -1.38, "C7": 0.94, "C8": 0.01, "N12": -1.37, "C13": 0.3}, "work_function_eV": {"clean": 4.43, "with_it": 3.39}, "d_band_centre_of_the_bonded_atoms_when_clean_eV": 1.95, "largest_move_of_a_slab_atom_Å": 0.26, "wavenumbers_cm-1": "120i 56 69 78 99 137 146 185 203 217 240 257 270 300 369 390 449 517 535 559 581 790 929 997 1019 1084 1093 1110 1128 1143 1338 1352 1369 1402 1403 1423 1435 1438 1444 1452 1469 1824 2902 2906 2943 2967 2968 2988 3012 3014 3056", "structure_Å": "Al1 0.00 0.00 2.07; C2 -1.67 2.41 3.04; H3 -1.84 3.48 2.86; H4 -1.61 2.23 4.13; H5 -2.54 1.86 2.65; N6 -0.47 1.92 2.35; C7 0.74 2.27 2.85; C8 0.87 3.26 3.96; H9 1.87 3.69 3.99; H10 0.66 2.78 4.94; H11 0.14 4.07 3.84; N12 1.79 1.61 2.34; C13 3.03 1.59 3.12; H14 3.67 0.80 2.70; H15 3.58 2.55 3.06; H16 2.83 1.35 4.18; H17 0.04 -0.64 3.53; Sc(s) -0.78 1.67 -0.11; Al(s) -2.23 -0.84 0.07; Al(s) 0.75 -0.86 -0.23; Al(s) 2.15 1.63 0.24"}}, "run_times": ["a search for a fragment's poses with the learned potential PET-MAD (81 atoms): 1,153 s on 16 vCPUs (AMD EPYC).", "a search for a step's saddles with the learned potential PET-MAD, 2 runs (81 atoms): 550 to 2,452 s each on 16 vCPUs (AMD EPYC).", "rev-vdW-DF2 search for a saddle and its ends in our DFT code, with the learned potential PET-MAD choosing the steps, 2 runs (81 atoms): 440 to 490 s each on 16 vCPUs (AMD EPYC).", "rev-vdW-DF2 relaxation of a slab in our DFT code (64 atoms): 17 s on 16 vCPUs (AMD EPYC).", "rev-vdW-DF2 single point on a slab in our DFT code, with a search for lower electronic states, 3 runs (64 to 81 atoms): 14 to 149 s each on 16 vCPUs (AMD EPYC).", "r²SCAN+rVV10 single point on a slab in our DFT code, with a search for lower electronic states, 2 runs (64 to 81 atoms): 59 to 64 s each on 16 vCPUs (AMD EPYC).", "optB88-vdW single point on a slab in our DFT code, with a search for lower electronic states, 2 runs (64 to 81 atoms): 23 to 33 s each on 16 vCPUs (AMD EPYC).", "RPBE single point on a slab in our DFT code, with a search for lower electronic states, 2 runs (64 to 81 atoms): 12 to 22 s each on 16 vCPUs (AMD EPYC).", "searches for saddles and their ends with a learned potential, and not DFT (81 atoms): 19 s on one shared H100.", "rev-vdW-DF2 force constants of an adsorbate by finite differences in our DFT code, 3 runs (81 atoms): 381 to 403 s each on 16 vCPUs (AMD EPYC, Intel Xeon)."]}